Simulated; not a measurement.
{"formula": "ScRh3B", "space_group": "Pm-3m", "property": "electron–phonon coupling and superconductivity", "method": {"name": "Harmonic phonons and their coupling to the electrons by linear response in r²SCAN, without spin–orbit coupling, and then the isotropic Eliashberg equations, with an assumed μ* of 0.13, the conventional value (arXiv:cond-mat/9604124), which we take at the phonons' root mean square energy", "program": "dft", "known_error": "In our tests on 39 superconductors it gave 0.3 to 5.5 times the measured transition temperature, and typically 1.3 times, on 20 its λ was typically 1.5 times the value inferred from experiment, and a few metals that hardly superconduct, or don't, got transitions of up to 12 K."}, "notes": ["The mesh of phonons stands for a supercell 12 Å wide. The electrons' smearing of 0.4 eV, with which the phonons were calculated, can hide a weak charge-density wave. For the sums over the Fermi surface, the phonons and their coupling were interpolated onto a much denser mesh.", "A transition temperature of zero means that none was found down to 0.1 K."], "caution": "Some of these results are doubtful; see the notes after them.", "structure": {"cell": {"a": 4.091}, "sites": [["Sc", "1a", 0, 0, 0], ["Rh", "3c", 0, 0.5, 0.5], ["B", "1b", 0.5, 0.5, 0.5]], "relaxed_in": "r²SCAN", "starting_structure": "a measured one from the Crystallography Open Database"}, "values": {"electron_phonon_coupling_lambda": 0.32, "lambda_by_the_element_that_moves": {"Sc": 0.03, "Rh": 0.27, "B": 0.02}, "three_lowest_branches_share_of_lambda_percent": 40, "most_strongly_coupled_share_of_the_zone_that_gives_half_of_lambda_percent": 44, "superconducting_temperature_K": 0.0, "superconducting_temperature_at_other_mu_star_K": {"0.10": 0.17, "0.16": 0}, "superconducting_temperature_anisotropic_K": 0.0, "sommerfeld_coefficient_with_phonon_enhancement_mJ_per_K2_per_mol_of_formula_units": 11, "states_of_both_spins_at_fermi_level_per_eV_per_atom": 0.68, "plasma_energy_eV": 3.7, "root_mean_square_fermi_speed_1e6_m_per_s": 0.33, "coupling_weighted_logarithmic_mean_phonon_energy_meV": 17, "coupling_weighted_root_mean_square_phonon_energy_meV": 24, "lambda_times_mean_square_phonon_energy_meV2": 190, "phonon_energy_below_which_half_of_lambda_lies_meV": 16, "highest_phonon_energy_meV": 87}, "ground_state": {"method": "r²SCAN", "program": "dft", "energy_above_hull_meV_per_atom": 0, "magnetic_order": "none"}, "notes_on_the_results": {"notes": ["With an eighth of the points on the mesh for the Fermi surface, λ comes out within 1%. The full mesh's density of states is within 3% of the converged one. The phonons' own mesh wasn't refined. The phonons were calculated directly at none of the wavevectors that would double the primitive cell, so an instability there could be missed."]}, "run_times": {"this_property": ["r²SCAN single point, 2 runs (5 atoms): 4 s (128 k-points) and 6 s (1,372 k-points) on 4 vCPUs (Intel Xeon 6975P-C).", "r²SCAN relaxation (5 atoms, 9×9×9 k-mesh, 6 steps): 6 s on 4 vCPUs (Intel Xeon 6975P-C).", "r²SCAN DFPT electron–phonon coupling with its ground state, Boltzmann resistivity and Eliashberg equations (5 atoms, 9×9×9 k-mesh, 3×3×3 q-mesh, 24×24×24 fine k- and q-mesh): 3.9 min on 16 vCPUs (AMD EPYC).", "Together these used 63 vCPU-minutes."]}}